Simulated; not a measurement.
{"formula": "SiC", "space_group": "P3m1", "property": "point defect", "of": {"defect": "Ti on Si's site", "site": ["Si", "1c", "2/3", "1/3", 0.9001]}, "method": {"name": "r²SCAN supercell at one k-point, searched from several starting structures in PBEsol, corrected for its size, and set against HSE06's band edges", "program": "VASP 6.6.1, with our DFT code for the band edges and the permittivity, and pydefect 0.10.1 for the correction", "known_error": "Twenty-nine levels of Ti to Cu, nearly all in tetrahedral semiconductors, were 0.2 eV from measured ones on average, but both in gaps of over 3.5 eV were 0.8 too high; formation energies were 0.5 eV off for Schottky and Frenkel pairs, nearly all in halides, and a like calculation of neutral oxygen vacancies was 0.8 eV off."}, "notes": ["Where Ti has a partly filled d or f shell, its levels are less sure, since r²SCAN misplaces such a shell.", "The remaining notes are on the crystal's structure and ground state.", "The gap in r²SCAN is typically 20 to 30% too narrow, by our tests."], "caution": "Some of these results are doubtful; see the notes after them.", "structure": {"cell": {"a": 3.078, "c": 25.182}, "sites": [["Si", "1a", 0, 0, 0], ["Si", "1a", 0, 0, 0.2001], ["Si", "1a", 0, 0, 0.4001], ["Si", "1a", 0, 0, 0.6002], ["Si", "1b", "1/3", "2/3", 0.1001], ["Si", "1b", "1/3", "2/3", 0.5002], ["Si", "1b", "1/3", "2/3", 0.8001], ["Si", "1c", "2/3", "1/3", 0.3001], ["Si", "1c", "2/3", "1/3", 0.7], ["Si", "1c", "2/3", "1/3", 0.9001], ["C", "1a", 0, 0, 0.075], ["C", "1a", 0, 0, 0.275], ["C", "1a", 0, 0, 0.4751], ["C", "1a", 0, 0, 0.6752], ["C", "1b", "1/3", "2/3", 0.1753], ["C", "1b", "1/3", "2/3", 0.5754], ["C", "1b", "1/3", "2/3", 0.8753], ["C", "1c", "2/3", "1/3", 0.3753], ["C", "1c", "2/3", "1/3", 0.775], ["C", "1c", "2/3", "1/3", 0.9751]], "relaxed_in": "r²SCAN", "starting_structure": "a measured one from the Crystallography Open Database"}, "values": {"host_band_gap_eV": 2.9, "stable_charges": [0], "transition_levels": [], "formation_energy_with_fermi_level_at_valence_band_top_eV": {"0": 2.24, "-1": 5.39, "-2": 8.77}, "formation_energy_with_fermi_level_in_mid_gap_eV": 2.24, "growth_for_these_energies": {"favours_the_defect": "most", "chemical_potentials_from_elements_at_0_K_eV": {"Ti": -1.5, "Si": -0.14}, "in_equilibrium_with": ["solid TiC from the Materials Project"]}}, "ground_state": {"method": "r²SCAN", "program": "our DFT code", "energy_above_hull_meV_per_atom": 0, "magnetic_order": "none"}, "notes_on_the_results": {"notes": ["Charges from +2 to −2 were calculated, in a supercell of 180 atoms whose images lie 9.2 Å apart. There, at one mean-value k-point, away from Γ, VASP relaxed 17 defect structures with PBEsol, and then, with r²SCAN, the best at each charge that the defect held. A relaxation stops, often at its first step in the second functional, once it is predicted to gain under 4 meV more in the first or 8 meV in the second, and that gain is counted. One that runs out of steps may have up to 50 meV left. The size correction (after Kumagai and Oba) uses a static permittivity of 9.8 to 10.3 by axis. Of three sites it is on the one that is lowest at a charge of 0, by 0.07 and 0.08 eV in PBEsol. Its other charges were started only there, and on another site its levels may differ. Of the ten sites that Si has, only three were calculated.", "Aligned by the mean electrostatic potential, HSE06's valence-band top lies 0.49 eV below r²SCAN's, and its conduction-band bottom 0.03 eV above r²SCAN's, whose gap is 2.38 eV with the supercell's settings. Unless it is said below, a deep level stays put while those edges move, so its depth changes by that edge's shift.", "The defect is neutral at every Fermi level, with no level in the gap. No negative state was found to be stable in the gap (though the crossing (0/−1) lies only 0.25 eV inside the conduction band).", "At a charge of 0, it has 4 C at 1.98 to 2.02 Å, where Si had 4 C at 1.88 Å.", "At a charge of −2, where it isn't stable, the last carriers may be the band's own, which only so small a cell holds near the defect. An electron that might trap itself beside it wasn't sought. Only the nearest neighbours are listed, so longer bonds may be left out. HSE06 often makes so wide a gap too narrow, by a few tenths of an eV or, in the widest, by over 2 eV, so levels may lie further from one edge or both than is given, and one just inside the true gap may be missed. The edges' error also passes into the formation energies of charged states, and of those with a shallow or localised carrier.", "The remaining notes are on the crystal's structure and ground state.", "Another structure of this formula is level with the crystal within the error of its estimate. The estimate rests on a stored DFT result in VASP's r²SCAN, shifted by a fit to the scale of our DFT code's r²SCAN. Only the shift depends on a structure that a learned potential relaxed."]}, "run_times": {"this_property": ["Our DFT code, r²SCAN single point (20 atoms, 64 k-points): 9 s on 4 vCPUs (AMD EPYC 7R13).", "Our DFT code, HSE06 single point (20 atoms, 64 k-points): 28 s on 16 vCPUs (AMD EPYC).", "Our DFT code, r²SCAN single point with band energies (20 atoms, 144 k-points, bands at 4 k-points): 10 s on 4 vCPUs (Intel Xeon 6975P-C).", "Our DFT code, r²SCAN DFPT Γ-point phonons, permittivity and Born charges with their ground state (20 atoms, 64 k-points, further k-points of its own for the field's response): 5 s on one H100 GPU.", "pydefect, finite-size charge corrections, 17 runs: 3 to 14 s each on 4 vCPUs, summing to 76 s.", "Its runs, timed or not, include those on the perfect crystal, and any on an element, but not those behind its hull of competing phases."]}}